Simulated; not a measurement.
{"formula": "Y4SiTeS2", "space_group": "P2/m", "property": "orbital make-up of the electronic states", "method": {"name": "r²SCAN, with Löwdin's projections of the states", "program": "our DFT code", "known_error": "In our tests on 61 crystals, our DFT code and VASP agreed within 0.05 eV on a centre and 1 point on a share nine times in ten, but another choice of orbitals often changes a share by 10 to 60% of itself, and typically moves a centre by 0.1 eV, or by 0.3 for an early metal's d and 0.7 for a metal's p."}, "notes": ["Our DFT code projects the states on free atoms' orbitals, made orthogonal by Löwdin's method, and our own script averages over energy, so counts and shares are approximate.", "A shell's centre is the mean energy of the middle 80% of its filled states, over all its element's atoms, and its marks are the means around their 10% and 90% points. Its count includes its share of the bonds, so a formally empty shell has one too.", "Energies are from the Fermi level, and states are counted down to −17 eV. A shell may have gaps between its marks, so its centre is a mean and needn't be a level. Weight in a distant band can pull a mark far out, and the centre too.", "Densities of states are of both spins, and are converged to about 5%, except beside narrow peaks and in dips. Those at the Fermi level are averaged over about 0.1 eV, so beside a steep edge they take in its tail.", "The rest of the states lies in shells that aren't named, such as most elements' outer s, or in no orbital, as between the atoms. Most metals' empty p shells aren't projected on, so their neighbours' counts and shares take in part of that weight.", "The d shell of Y is wide enough to take in part of the neighbours' states, so its weight in the filled states and at the Fermi level can be too high.", "These states are calculated without spin–orbit coupling, which would split Te 5p."], "structure": {"cell": {"a": 7.025, "b": 4.073, "c": 7.189, "beta": 109.29}, "sites": [["Y", "2m", 0.2684, 0, 0.7791], ["Y", "2n", 0.2537, 0.5, 0.2339], ["Si", "1a", 0, 0, 0], ["Te", "1f", 0, 0.5, 0.5], ["S", "1e", 0.5, 0.5, 0], ["S", "1g", 0.5, 0, 0.5]], "relaxed_in": "r²SCAN", "starting_structure": "a calculated one from the Alexandria database"}, "values": {"filled_shells": {"Y 4d": {"electrons_per_atom": 2.1, "centre_eV": null, "lower_mark_eV": null, "upper_mark_eV": -0.4}, "Si 3p": {"electrons_per_atom": 3.3, "centre_eV": -1.95, "lower_mark_eV": -3.3, "upper_mark_eV": -1.2}, "Te 5s": {"electrons_per_atom": 1.6, "centre_eV": -12.66, "lower_mark_eV": -12.8, "upper_mark_eV": -12.3}, "Te 5p": {"electrons_per_atom": 4.5, "centre_eV": -4.24, "lower_mark_eV": -5.5, "upper_mark_eV": -3.0}, "S 3p": {"electrons_per_atom": 4.7, "centre_eV": -5.09, "lower_mark_eV": -6.0, "upper_mark_eV": -3.8}}, "states_at_the_fermi_level_per_eV_per_atom": 0.32, "mean_states_per_eV_per_atom_in_ranges_from_the_fermi_level": {"−1.5 to 0 eV": 0.24, "−0.3 to 0 eV": 0.33, "0 to 0.3 eV": 0.32, "0 to 1.5 eV": 0.48}, "shares_at_the_fermi_level_percent": {"Y 4d": 81, "Si 3p": 5, "S 3p": 4, "Te 5p": 3, "the rest": 7}, "states_at_the_fermi_level_per_eV_per_atom_of_its_element": {"Y 4d": 0.51, "Si 3p": 0.13, "Te 5s": 0.002, "Te 5p": 0.076, "S 3p": 0.056}}, "ground_state": {"method": "r²SCAN", "program": "our DFT code", "energy_above_hull_meV_per_atom": 62, "magnetic_order": "none"}, "notes_on_the_results": {"notes": ["Part of Y 4d lies far down, among the s bands, which pull its lower mark down to −9.2 eV, and can pull its centre too, which comes out at −3.38 eV, so neither is given as a value.", "Within 1.5 eV of the Fermi level the density of states, per eV and atom and averaged over about 0.1 eV, is highest (0.77) at the upper end of that range. Within 1.5 eV of the Fermi level it is lowest (0.12) at −0.90 eV."]}, "run_times": {"this_property": ["Our DFT code, r²SCAN single point with density of states (8 atoms, 324 k-points, 1,600-point k-mesh for the density of states): 30 s on 16 vCPUs (AMD EPYC)."]}}